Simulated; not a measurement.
{"formula": "TiVAl2", "space_group": "I4/mmm", "property": "relaxed structure and formation energy", "method": {"name": "r²SCAN", "program": "dft", "known_error": "On magnetic metals in our tests, it missed measured formation enthalpies by 0.08 eV per atom and volumes by 2% on average. Its competing phases and elements may have used any of our builds. Put on one zero, their energies agreed within 0.13 meV per atom in nine of ten, but about one magnetic run in fifty ended in another state."}, "notes": ["A learned potential took the relaxation's first steps, and DFT finished it. No distortion of lower symmetry was looked for, except any that an order of spins or orbitals brings, so the crystal may be unstable against one.", "The hull is built from a list of measured and predicted phases of these elements, in the same method. Most of those were relaxed by a learned potential and then loosely by DFT, which in a few left the potential's cell as it was.", "In our tests the cohesive energies of 22 transition metals missed by 0.4 eV per atom on average, and a compound carries its elements' errors in proportion.", "The states at the Fermi level are averaged over about 0.1 eV.", "The formation energy is relative to ω-Ti (lower in r²SCAN than its usual form), bcc V and fcc Al.", "r²SCAN can give a metal moments that are too large, or that the real one lacks, and can choose the wrong order."], "values": {"formation_energy_eV_per_atom": -0.379, "energy_above_hull_meV_per_atom": 23, "cohesive_energy_eV_per_atom": 4.51, "band_gap_eV": 0.0, "states_at_fermi_level_per_eV_per_atom": 0.45, "unenhanced_sommerfeld_coefficient_mJ_per_K2_per_mol_of_atoms": 1.07, "density_g_per_cm3": 4.15, "volume_Å3_per_atom": 15.3, "magnetic_order": "ferrimagnetic", "kind_of_order_is_decided_in_this_method": true, "net_moment_μB_per_formula_unit": 0.34, "dimensions_of_bonding": 3, "is_polar": false, "nearest_neighbours_Å": {"Al–Al": 2.77, "Ti–V": 2.77}, "neighbours": {"Ti": "4 V at 2.77 Å and 8 Al at 2.80 Å [cuboctahedron]", "V": "4 Ti at 2.77 Å and 8 Al at 2.80 Å [cuboctahedron]", "Al": "4 Al at 2.77 Å, 4 Ti at 2.80 Å and 4 V at 2.80 Å [cuboctahedron]"}, "shortest_distances_of_other_pairs_Å": {"Ti–Ti": 3.91, "V–V": 3.91}, "lowest_mixture_of_other_formulas": [{"formula": "TiAl2", "space_group": "I4_1/amd", "share_of_atoms": 0.5, "formation_energy_eV_per_atom": -0.471, "structure_is_from": "the Materials Project"}, {"formula": "V3Al", "space_group": "Fm-3m", "share_of_atoms": 0.333, "formation_energy_eV_per_atom": -0.278, "structure_is_from": "our own calculations"}, {"formula": "TiAl", "space_group": "P4/mmm", "share_of_atoms": 0.167, "formation_energy_eV_per_atom": -0.444, "structure_is_from": "the Materials Project"}], "energy_above_that_mixture_meV_per_atom": 23}, "structure": {"cell": {"a": 3.912, "c": 7.998}, "sites": [["Ti", "2a", 0, 0, 0], ["V", "2b", 0, 0, 0.5], ["Al", "4d", 0, 0.5, 0.25]], "relaxed_in": "r²SCAN", "before_relaxation": {"source": "a calculated one from the Alexandria database", "space_group": "I4/mmm", "cell": {"a": 3.889, "c": 8.039}, "sites": [["Ti", "2a", 0, 0, 0], ["V", "2b", 0, 0, 0.5], ["Al", "4d", 0, 0.5, 0.25]]}}, "notes_on_the_results": {"notes": ["Another structure of this formula, one from the Materials Project in space group P4/mmm, lies 5 meV per atom above the crystal, which counts as a tie, and has nearly the same volume.", "The relaxed crystal is itself among the listed phases, one from Alexandria."]}, "run_times": {"relaxation_and_ground_state": ["The learned potential PET-OMat, first guess at the structure, which DFT may not use (4 atoms): 9 s on 4 vCPUs (Intel Xeon).", "r²SCAN single point (4 atoms, 147 k-points, spin-polarised): 7 s on 4 vCPUs (AMD EPYC).", "r²SCAN relaxation (4 atoms, 600 k-points, spin-polarised, 5 steps): 15 s on 4 vCPUs (AMD EPYC).", "r²SCAN relaxation (4 atoms, 3,456 k-points, spin-polarised, 4 steps): 16 s on 16 vCPUs (AMD EPYC).", "r²SCAN single point, 9 runs (light settings): from 7 s (4 atoms, 600 k-points) to 23 s (8 atoms, 300 k-points, spin-polarised) on 4 vCPUs (AMD EPYC), summing to 1.7 min.", "r²SCAN single point, 3 runs (16 atoms, spin-polarised, light settings): from 9 s (150 k-points) to 15 s (216 k-points) on 16 vCPUs (AMD EPYC), summing to 35 s.", "r²SCAN single point with band energies (4 atoms, 3,456 k-points, bands at 301 k-points, spin-polarised): 11 s on 16 vCPUs (AMD EPYC).", "Together these used 25 vCPU-minutes."]}}